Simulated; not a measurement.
{"formula": "LaSe2", "space_group": "P2_1/c", "property": "orbital make-up of the electronic states", "method": {"name": "r²SCAN+rVV10, with Löwdin's projections of the states", "program": "our DFT code", "known_error": "In our tests on 61 crystals, our DFT code and VASP agreed within 0.05 eV on a centre and 1 point on a share nine times in ten, but another choice of orbitals often changes a share by 10 to 60% of itself, and typically moves a centre by 0.1 eV, or by 0.3 for an early metal's d and 0.7 for a metal's p."}, "notes": ["Our DFT code projects the states on free atoms' orbitals, made orthogonal by Löwdin's method, and our own script averages over energy, so counts and shares are approximate.", "A shell's centre is the mean energy of the middle 80% of its filled states, over all its element's atoms, and its marks are the means around their 10% and 90% points. Its count includes its share of the bonds, so a formally empty shell has one too.", "Energies are from the valence-band top, and states are counted down to −12 eV, or −17 for La 5d and Se 4p. A shell may have gaps between its marks, so its centre is a mean and needn't be a level. Weight in a distant band can pull a mark far out, and the centre too.", "The shares of the highest filled and the lowest empty state are means over any states that are degenerate with them. Those within 0.3 eV can differ, since a flatter band nearby can outweigh that state.", "The rest of the states lies in shells that aren't named, such as most elements' outer s, or in no orbital, as between the atoms. Most metals' empty p shells aren't projected on, so their neighbours' counts and shares take in part of that weight.", "The d shell of La is wide enough to take in part of the neighbours' states, so its weight in the filled states can be too high.", "The f shell of La is empty in the free atom, so its count is mixed in from other states, and its weight in the filled states depends much on the projection.", "r²SCAN puts the empty f levels of La too low, so their share of the lowest empty states can be too high.", "These states are calculated without spin–orbit coupling, which would split Se 4p."], "caution": "The crystal's structure or ground state is in some doubt; see the notes after the results.", "structure": {"cell": {"a": 8.584, "b": 4.263, "c": 8.514, "beta": 90.14}, "sites": [["La", "4e", 0.2235, 0.221, 0.3727], ["Se", "4e", 0.1344, 0.7417, 0.1253], ["Se", "4e", 0.4978, 0.6762, 0.384]], "relaxed_in": "r²SCAN+rVV10", "starting_structure": "a calculated one from the Materials Project"}, "values": {"filled_shells": {"La 5d": {"electrons_per_atom": 1.8, "centre_eV": null, "lower_mark_eV": null, "upper_mark_eV": -1.8}, "La 4f": {"electrons_per_atom": 0.2, "centre_eV": -1.93, "lower_mark_eV": -3.4, "upper_mark_eV": -0.9}, "Se 4p": {"electrons_per_atom": 4.4, "centre_eV": -2.76, "lower_mark_eV": -4.8, "upper_mark_eV": -1.3}}, "shares_within_0.3_eV_of_the_valence_band_top_percent": {"Se 4p": 86, "La 5d": 5, "La 4f": 4, "the rest": 5}, "shares_within_0.3_eV_of_the_conduction_band_bottom_percent": {"La 5d": 86, "La 4f": 5, "Se 4p": 2, "the rest": 6}, "shares_of_the_highest_filled_state_percent": {"Se 4p": 86, "La 4f": 5, "La 5d": 5, "the rest": 5}, "shares_of_the_lowest_empty_state_percent": {"La 5d": 90, "La 4f": 3, "Se 4p": 1, "the rest": 6}}, "ground_state": {"method": "r²SCAN+rVV10", "program": "our DFT code", "energy_above_hull_meV_per_atom": 0, "magnetic_order": "none"}, "notes_on_the_results": {"notes": ["Part of La 5d lies far down, among the s bands, which pull its lower mark down to −11.6 eV, and can pull its centre too, which comes out at −3.71 eV, so neither is given as a value.", "The remaining notes are on the crystal's structure and ground state.", "In r²SCAN+rVV10, a gap as narrow as this crystal's is often half the real one, or less."]}, "run_times": {"this_property": ["Our DFT code, r²SCAN+rVV10 single point with density of states (12 atoms, 112 k-points, 637-point k-mesh for the density of states): 52 s on 16 vCPUs (AMD EPYC)."]}}